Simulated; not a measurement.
{"formula": "NiPt12Cu6", "space_group": "R-3", "property": "magnetic ground state among collinear orders", "method": {"name": "r²SCAN", "program": "dft", "known_error": "On metals of V to Ni other than oxides and halides in our tests, it told rightly whether a magnet has a net moment or is an antiferromagnet in 82 of 96, made strong magnets' net moments 14% too large on average, and gave moments to 13 of 22 that have no magnetic order. Its competing phases and elements may have used any of our builds. Put on one zero, their energies agreed within 0.13 meV per atom in nine of ten, but about one magnetic run in fifty ended in another state."}, "notes": ["The moments are spins alone, and a site's is that within a sphere whose radius is about 0.4 of its atom's shortest bond.", "A label such as Pt1 counts that element's sites, in the structure's order.", "The values with spin–orbit coupling rest on a further run, with no atom moved and the spins started along c. All the others leave it out.", "Moments that are too large can reverse the polarisation's sign, as they do in iron.", "In our tests r²SCAN made most magnetic metals' net moments too large, a few by over half. A weak moment can be several times too large, and even a large one may not be real."], "caution": "Some of these results are doubtful; see the notes after them.", "values": {"magnetic_order": "ferromagnetic", "kind_of_order_is_decided_in_this_method": true, "net_moment_μB_per_formula_unit": 1.26, "magnetisation_T": 0.055, "site_moments_μB": {"Ni": 0.84, "Pt1": 0.04, "Pt2": 0.04}, "spin_polarisation_at_fermi_level_percent": -9, "with_spin_orbit": {"sizes_of_spin_moments_μB": {"Ni": 0.63}, "net_spin_moment_μB_per_formula_unit": 0.86}, "without_it_on_the_same_k_points": {"sizes_of_spin_moments_μB": {"Ni": 0.84}, "net_spin_moment_μB_per_formula_unit": 1.25}, "list_of_orders": [{"order": "parallel spins", "energy_meV_per_magnetic_atom": 0}, {"order": "spins opposed in all of the Ni–Ni pairs at 6.64 Å and all at 7.15 Å", "energy_meV_per_magnetic_atom": 2.5}, {"order": "spins opposed in none of the Ni–Ni pairs at 6.64 Å and 2/3 at 7.15 Å", "energy_meV_per_magnetic_atom": 3.2}, {"order": "spins opposed in all of the Ni–Ni pairs at 6.64 Å and 1/3 at 7.15 Å", "energy_meV_per_magnetic_atom": 3.5}]}, "structure": {"cell": {"a": 11.781, "c": 6.64}, "sites": [["Ni", "3a", 0, 0, 0], ["Pt", "18f", 0.0172, 0.1423, 0.6663], ["Pt", "18f", 0.07, 0.5621, 0.6686], ["Cu", "18f", 0.0355, 0.2825, 0.3332]], "relaxed_in": "r²SCAN", "starting_structure": "a calculated one from the Alexandria database"}, "ground_state": {"method": "r²SCAN", "program": "dft", "energy_above_hull_meV_per_atom": 34}, "notes_on_the_results": {"notes": ["By their coarse meshes of k-points, the list's energies can be several meV off.", "The polarisation is averaged over about 0.1 eV, and is negative since it favours the minority spin.", "This is the lowest state found from five collinear starts. The list's distances and energies, per Ni, are from rougher runs with fewer k-points, on the structure relaxed from parallel spins. With the full k-points, and relaxed only where that promised a gain, the best other state lies 4.4 meV per Ni higher. The list leaves out the state without moments, which lies at +34."]}}